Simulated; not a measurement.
{"formula": "AgZnNi2F8", "space_group": "C2/m", "property": "relaxed structure and formation energy", "method": {"name": "r²SCAN+U (U = 2.4 eV on Ni)", "program": "dft", "known_error": "On oxides and halides with a U in our tests, it missed measured formation enthalpies by 0.03 eV per atom and volumes by 1% on average. Its competing phases and elements may have used any of our builds. Put on one zero, their energies agreed within 0.13 meV per atom in nine of ten, but about one magnetic run in fifty ended in another state."}, "notes": ["A learned potential took the relaxation's first steps, and DFT finished it. No distortion of lower symmetry was looked for, except any that an order of spins or orbitals brings, so the crystal may be unstable against one.", "The hull is built from a list of measured and predicted phases of these elements, in the same method. Most of those were relaxed by a learned potential and then loosely by DFT, which in a few left the potential's cell as it was.", "The energies of the metals with a U, and of O₂, F₂ and Cl₂, each have a shift that is fitted to measured formation enthalpies.", "In our tests on fluorides of Cr and Co, the method favoured the metal's higher valence by about 0.2 eV per metal atom, which bears on the energy above the hull.", "A label such as F1 counts that element's sites, in the structure's order.", "The formation energy is relative to fcc Ag, hcp Zn, Ni's fitted energy and F₂'s fitted energy.", "Our list of phases has no other structure of this formula, so none was compared.", "Its gap is called direct or indirect in the zone of the magnetic cell, which is twice as large as the crystal's primitive cell and folds its bands.", "r²SCAN+U can choose the wrong magnetic order, or give one to a crystal that really has none."], "caution": "Some of these results are doubtful; see the notes after them.", "structure": {"cell": {"a": 6.753, "b": 6.711, "c": 6.414, "beta": 92.6}, "sites": [["Ag", "2a", 0, 0, 0], ["Zn", "2c", 0, 0, 0.5], ["Ni", "4i", 0.498, 0, 0.2582], ["F", "4g", 0, 0.3171, 0], ["F", "4h", 0, 0.3054, 0.5], ["F", "4i", 0.2022, 0, 0.2612], ["F", "4i", 0.2131, 0, 0.7174]], "relaxed_in": "r²SCAN+U (U = 2.4 eV on Ni)", "before_relaxation": {"source": "a calculated one from the Alexandria database", "space_group": "C2/m", "cell": {"a": 6.844, "b": 6.821, "c": 6.515, "beta": 92.83}, "sites": [["Ag", "2a", 0, 0, 0], ["Zn", "2c", 0, 0, 0.5], ["Ni", "4i", 0.4987, 0, 0.2585], ["F", "4g", 0, 0.3197, 0], ["F", "4h", 0, 0.3067, 0.5], ["F", "4i", 0.2015, 0, 0.2624], ["F", "4i", 0.2123, 0, 0.7194]]}}, "values": {"formation_energy_eV_per_atom": -2.105, "energy_above_hull_meV_per_atom": 36, "band_gap_eV": 0.66, "gap_is_direct": false, "least_direct_gap_eV": 0.78, "density_g_per_cm3": 5.06, "volume_Å3_per_atom": 12.1, "magnetic_order": "antiferromagnetic", "kind_of_order_is_decided_in_this_method": false, "net_moment_μB_per_formula_unit": 0.0, "dimensions_of_bonding": 3, "is_polar": false, "nearest_neighbours_Å": {"Ni–F": 1.95, "Zn–F": 1.96, "Ag–F": 2.11}, "neighbours": {"Ag": "6 F (2 at 2.11, 2 at 2.13 and 2 at 2.37 Å) [AgF₆ octahedron, uneven bonds, angles 78 to 102°]", "Zn": "6 F (2 at 1.96, 2 at 2.05 and 2 at 2.10 Å) [ZnF₆ octahedron]", "Ni": "6 F at 1.95 to 2.06 Å [NiF₆ octahedron, angles 73 to 103°]", "F1": "2 Ni at 2.06 Å and 1 Ag at 2.13 Å", "F2": "2 Ni at 2.03 Å and 1 Zn at 2.05 Å", "F3 and F4": "1 Ni at 1.95 to 2.00 Å, 1 Zn at 1.96 to 2.10 Å and 1 Ag at 2.11 to 2.37 Å"}, "shortest_distances_of_other_pairs_Å": {"Ni–Ni": 3.1, "Ag–Zn": 3.21, "Zn–Ni": 3.66, "Ag–Ni": 3.68}, "lowest_mixture_of_other_formulas": [{"formula": "NiF2", "space_group": "P4_2/mnm", "share_of_atoms": 0.5, "formation_energy_eV_per_atom": -2.309, "structure_is_from": "the Materials Project"}, {"formula": "AgF2", "space_group": "Pbca", "share_of_atoms": 0.25, "formation_energy_eV_per_atom": -1.342, "structure_is_from": "the Materials Project"}, {"formula": "ZnF2", "space_group": "P4_2/mnm", "share_of_atoms": 0.25, "formation_energy_eV_per_atom": -2.605, "structure_is_from": "the Materials Project"}], "energy_above_that_mixture_meV_per_atom": 36}, "notes_on_the_results": {"notes": ["Through its 6 F, Ag shares edges with 2 Zn, and corners with 8 Ni. Through its 6 F, Zn shares edges with 2 Ag, and corners with 8 Ni. Through its 6 F, Ni shares edges with 2 Ni, and corners with 4 Ag and 4 Zn.", "The magnetic order is undecided, since the lowest states are too close to rank with confidence.", "The gap depends on the order: in r²SCAN+U and on the same k-points, another state, with a net moment of 3.0 μB per formula unit, has a gap that is 0.07 eV narrower.", "Occupations of the d shells' natural orbitals, out of 1 for each spin, with U = 2.4 eV on Ni: Ni, majority 1.00 × 3, 0.99 × 2 and minority 1.00 × 3, 0.11, 0.09.", "The crystal has moments on Ag, which has no U, and in our tests on such compounds the gap in r²SCAN+U was typically a third of HSE06's."]}, "run_times": {"relaxation_and_ground_state": ["The learned potential PET-OMat, first guess at the structure, which DFT may not use (12 atoms): 9 s on 4 vCPUs (AMD EPYC).", "r²SCAN+U single point, 8 runs (12 atoms): from 9 s (96 k-points, light settings) to 29 s (96 k-points, spin-polarised, light settings) on 4 vCPUs (AMD EPYC), summing to 2.7 min.", "r²SCAN+U single point, 19 runs (spin-polarised): from 8 s (24 atoms, 48 k-points, light settings) to 29 s (24 atoms, 128 k-points) on 16 vCPUs (AMD EPYC), summing to 4.5 min.", "r²SCAN+U relaxation, 4 runs (spin-polarised): from 19 s (12 atoms, 147 k-points, 7 steps) to 64 s (24 atoms, 72 k-points, 6 steps) on 16 vCPUs, summing to 2.0 min.", "r²SCAN+U single point with band energies, 2 runs (24 atoms, 128 k-points, spin-polarised): 40 s (bands at 42 k-points) and 55 s (bands at 133 k-points) on 16 vCPUs (AMD EPYC).", "Together these used 2.4 vCPU-hours."]}}